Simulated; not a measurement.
{"formula": "SrCa2MgAu4", "space_group": "R-3m", "property": "relaxed structure and formation energy", "method": {"name": "r²SCAN", "program": "dft", "known_error": "On alloys and other crystals with few anions or none in our tests, it missed measured formation enthalpies by 0.05 eV per atom and volumes by 1.5% on average. Its competing phases and elements may have used any of our builds. Put on one zero, their energies agreed within 0.13 meV per atom in nine of ten, but about one magnetic run in fifty ended in another state."}, "notes": ["A learned potential took the relaxation's first steps, and DFT finished it. No distortion of lower symmetry was looked for, except any that an order of spins or orbitals brings, so the crystal may be unstable against one.", "The values with spin–orbit coupling rest on a further run, with no atom moved. All the others leave it out.", "The hull is built from a list of measured and predicted phases of these elements, in the same method. Most of those were relaxed by a learned potential and then loosely by DFT, which in a few left the potential's cell as it was.", "In our tests the cohesive energies of 22 transition metals missed by 0.4 eV per atom on average, and a compound carries its elements' errors in proportion.", "The states at the Fermi level are averaged over about 0.1 eV.", "A label such as Au1 counts that element's sites, in the structure's order.", "The formation energy is relative to fcc Sr (ferromagnetic in r²SCAN, unlike the real metal; the moments lower that metal by about 8 meV per Sr atom), fcc Ca, hcp Mg and fcc Au.", "Our list of phases has no other structure of this formula, so none was compared."], "values": {"formation_energy_eV_per_atom": -0.721, "energy_above_hull_meV_per_atom": 69, "cohesive_energy_eV_per_atom": 3.39, "band_gap_eV": 0.0, "states_at_fermi_level_per_eV_per_atom": 0.59, "unenhanced_sommerfeld_coefficient_mJ_per_K2_per_mol_of_atoms": 1.4, "density_g_per_cm3": 8.62, "volume_Å3_per_atom": 23.59, "magnetic_order": "none", "formation_energy_with_spin_orbit_eV_per_atom": -0.723, "band_gap_with_spin_orbit_eV": 0.0, "states_at_fermi_level_with_spin_orbit_per_eV_per_atom": 0.5, "dimensions_of_bonding": 3, "is_polar": false, "nearest_neighbours_Å": {"Mg–Au": 2.76, "Ca–Au": 2.95, "Sr–Au": 3.25}, "neighbours": {"Sr": "8 Au (2 at 3.25 and 6 at 3.29 Å) and 6 Ca at 3.75 Å", "Ca": "7 Au (1 at 2.95, 3 at 3.03 and 3 at 3.04 Å), 3 Mg at 3.49 Å and 3 Sr at 3.75 Å", "Mg": "8 Au (2 at 2.76 and 6 at 3.09 Å, the nearest two 180° apart) and 6 Ca at 3.49 Å", "Au1": "4 Ca (1 at 2.95 and 3 at 3.04 Å), 3 Mg at 3.09 Å, 1 Sr at 3.25 Å and 3 Au at 3.38 Å", "Au2": "1 Mg at 2.76 Å, 3 Ca at 3.03 Å, 3 Sr at 3.29 Å and 3 Au at 3.38 Å"}, "lowest_mixture_of_other_formulas": [{"formula": "SrMgAu2", "space_group": "Pnma", "share_of_atoms": 0.5, "formation_energy_eV_per_atom": -0.725, "structure_is_by_analogy": true}, {"formula": "CaAu", "space_group": "P2_1/m", "share_of_atoms": 0.5, "formation_energy_eV_per_atom": -0.853, "structure_is_by_analogy": true}], "energy_above_that_mixture_meV_per_atom": 69}, "structure": {"cell": {"a": 5.043, "c": 25.701}, "sites": [["Sr", "3a", 0, 0, 0], ["Ca", "6c", 0, 0, 0.2413], ["Mg", "3b", 0, 0, 0.5], ["Au", "6c", 0, 0, 0.1264], ["Au", "6c", 0, 0, 0.3927]], "relaxed_in": "r²SCAN", "before_relaxation": {"source": "a calculated one from the Alexandria database", "space_group": "R-3m", "cell": {"a": 5.088, "c": 25.887}, "sites": [["Sr", "3a", 0, 0, 0], ["Ca", "6c", 0, 0, 0.2423], ["Mg", "3b", 0, 0, 0.5], ["Au", "6c", 0, 0, 0.1267], ["Au", "6c", 0, 0, 0.3906]]}}, "notes_on_the_results": {"notes": ["No lower state came from starting with parallel spins."]}, "run_times": {"relaxation_and_ground_state": ["The learned potential PET-MAD, first guess at the structure, which DFT may not use (8 atoms): 10 s on 4 vCPUs (Intel Xeon).", "r²SCAN single point, 5 runs (8 atoms): from 7 s (196 k-points, light settings) to 15 s (500 k-points) on 4 vCPUs (AMD EPYC), summing to 53 s.", "r²SCAN relaxation (8 atoms, 242 k-points, 5 steps): 12 s on 16 vCPUs (AMD EPYC).", "r²SCAN single point with band energies (8 atoms, 256 k-points, bands at 150 k-points): 10 s on 16 vCPUs (AMD EPYC).", "r²SCAN single point with density of states (8 atoms, 108 k-points, 864-point k-mesh for the density of states): 15 s on 4 vCPUs (AMD EPYC).", "r²SCAN+SOC single point with density of states (8 atoms, 108 k-points, 864-point k-mesh for the density of states): 22 s on 16 vCPUs (AMD EPYC).", "Together these used 17 vCPU-minutes."]}}